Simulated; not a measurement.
{"formula": "TlV2Cl6", "space_group": "C2/m", "property": "plasma frequency and Fermi velocity", "method": {"name": "r²SCAN+U+rVV10 (U = 1 eV on V)", "program": "The DFT code and BoltzTraP2 26.3.1", "known_error": "In our tests on 28 metals, its plasma frequencies missed the measured ones by 13% in the median and were mostly too high, most of all in the magnets Fe and FeSn, at 1.7 and 2.6 times the measured."}, "notes": ["BoltzTraP2 interpolated the bands from 1828 irreducible k-points. The sums over the Fermi surface are at 300 K, without spin–orbit coupling. The plasma frequency is Drude's, unscreened. All electrons are taken to have one mean free path λ, which isn't calculated. Correlations that make electrons heavier are left out.", "These figures depend on the U, and this method can leave a real Mott insulator metallic.", "These are the figures of the magnetic order that is given, and can change much with that order.", "The remaining notes are on the crystal's structure and ground state.", "r²SCAN+U+rVV10 can choose the wrong magnetic order, or give one to a crystal that really has none.", "With a U, an order of the d orbitals can distort a crystal far more than it really does."], "caution": "The crystal's structure or ground state is in some doubt; see the notes after the results.", "structure": {"cell": {"a": 6.335, "b": 10.958, "c": 6.906, "beta": 90.67}, "sites": [["Tl", "2a", 0, 0, 0], ["V", "4h", 0, 0.3329, 0.5], ["Cl", "4i", 0.3771, 0, 0.2961], ["Cl", "8j", 0.1862, 0.1847, 0.6997]], "relaxed_in": "r²SCAN+U+rVV10 (U = 1 eV on V)", "starting_structure": "a calculated one from the Alexandria database"}, "values": {"plasma_frequency_eV": 0.42, "rms_fermi_velocity_1e5_m_per_s": 0.77, "resistivity_times_mean_free_path_1e-16_ohm_m2": 233, "lowest_plasma_frequency_eV": 0.29, "highest_plasma_frequency_eV": 0.5, "resistivity_times_mean_free_path_along_best_axis_1e-16_ohm_m2": 167, "resistivity_times_mean_free_path_along_worst_axis_1e-16_ohm_m2": 444, "spin_polarisation_of_current_percent": 100}, "ground_state": {"method": "r²SCAN+U+rVV10", "program": "dft", "energy_above_hull_meV_per_atom": 28, "magnetic_order": "ferromagnetic", "kind_of_order_is_decided_in_this_method": false}, "notes_on_the_results": {"notes": ["The plasma frequency is 0.50 eV along b, 0.45 at 7° from the normal to the bc plane and 0.29 at 7° from c, with a root mean square of 0.42.", "The resistivity times λ is 167 × 10⁻¹⁶ Ω m² along b, 214 at 11° from the normal to the bc plane and 444 at 11° from c, with a harmonic mean of 233.", "The mean plasma frequency is 0.42 eV for the majority spin and 0.00 eV for the minority spin, which add in squares. In these sums the two spins have 0.31 and 0.00 states per eV and atom. With one relaxation time, the current's spin polarisation is 100%, in favour of the majority spin.", "The remaining notes are on the crystal's structure and ground state.", "The crystal's relaxation began in space group P-31m with 9 atoms in the primitive cell, and didn't keep that symmetry.", "The magnetic order is undecided, since the lowest states are too close to rank with confidence.", "The crystal comes out as a metal with its U, which suits insulators: a U favours moments, and an order of charges or orbitals that would open a gap can be missed."]}, "run_times": {"this_property": ["r²SCAN+U+rVV10 single point with band energies, 8 runs (9 atoms, 384 k-points, spin-polarised): from 15 s (bands at 255 k-points) to 90 s (bands at 320 k-points) on 16 vCPUs, summing to 4.7 min.", "BoltzTraP2, band interpolation and Boltzmann transport, 4 runs (9 atoms, 3 bands): from 2 s (90 irreducible k-points) to 11 s (1,828 irreducible k-points) on 4 vCPUs (Intel Xeon), summing to 18 s.", "Together these used 76 vCPU-minutes."]}}